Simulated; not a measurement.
{"formula": "MnRhTiS4", "space_group": "Cm", "property": "relaxed structure and formation energy", "method": {"name": "r²SCAN", "program": "dft", "known_error": "On magnetic metals in our tests, it missed measured formation enthalpies by 0.08 eV per atom and volumes by 2% on average. Its competing phases and elements may have used any of our builds. Put on one zero, their energies agreed within 0.13 meV per atom in nine of ten, but about one magnetic run in fifty ended in another state."}, "notes": ["A learned potential took the relaxation's first steps, and DFT finished it. No distortion of lower symmetry was looked for, except any that an order of spins or orbitals brings, so the crystal may be unstable against one.", "The hull is built from a list of measured and predicted phases of these elements, in the same method. Most of those were relaxed by a learned potential and then loosely by DFT, which in a few left the potential's cell as it was.", "In our tests the cohesive energies of 22 transition metals missed by 0.4 eV per atom on average, and a compound carries its elements' errors in proportion.", "The states at the Fermi level are averaged over about 0.1 eV.", "A label such as S1 counts that element's sites, in the structure's order.", "Our list of phases has no other structure of this formula, so none was compared.", "Without a U, r²SCAN can turn an insulating sulfide or selenide with moments into a metal, as r²SCAN did GaV₄S₈ in our tests, though most such metals had no gap in HSE06 either.", "r²SCAN can give a metal moments that are too large, or that the real one lacks, and can choose the wrong order."], "values": {"formation_energy_eV_per_atom": -1.081, "energy_above_hull_meV_per_atom": 58, "cohesive_energy_eV_per_atom": 4.68, "band_gap_eV": 0.0, "states_at_fermi_level_per_eV_per_atom": 0.27, "unenhanced_sommerfeld_coefficient_mJ_per_K2_per_mol_of_atoms": 0.63, "density_g_per_cm3": 4.6, "volume_Å3_per_atom": 17.22, "magnetic_order": "ferrimagnetic", "kind_of_order_is_decided_in_this_method": true, "net_moment_μB_per_formula_unit": 4.0, "dimensions_of_bonding": 3, "is_polar": true, "nearest_neighbours_Å": {"Ti–S": 2.31, "Rh–S": 2.38, "Mn–S": 2.48}, "neighbours": {"Mn": "6 S at 2.48 to 2.57 Å, 1 Rh at 3.03 Å and 1 Ti at 3.06 Å [MnS₆ octahedron, angles 85 to 95°]", "Rh": "6 S at 2.38 to 2.49 Å, 2 Ti at 3.00 Å and 1 Mn at 3.03 Å [RhS₆ octahedron, angles 81 to 100°]", "Ti": "6 S at 2.31 to 2.61 Å, 2 Rh at 3.00 Å and 1 Mn at 3.06 Å [TiS₆ octahedron, uneven bonds, angles 78 to 103°]", "S1": "2 Ti at 2.38 Å, 1 Rh at 2.42 Å and 1 Mn at 2.48 Å", "S2": "1 Rh at 2.48 Å, 2 Ti at 2.55 Å and 2 Mn at 2.57 Å", "S3": "2 Rh at 2.49 Å, 2 Mn at 2.53 Å and 1 Ti at 2.61 Å", "S4": "1 Ti at 2.31 Å, 2 Rh at 2.38 Å and 1 Mn at 2.52 Å"}, "shortest_distances_of_other_pairs_Å": {"Mn–Mn": 3.47, "Rh–Rh": 3.47, "Ti–Ti": 3.47}, "lowest_mixture_of_other_formulas": [{"formula": "RhTi3S6", "space_group": "R-3", "share_of_atoms": 0.476, "formation_energy_eV_per_atom": -1.404, "structure_is_from": "Alexandria"}, {"formula": "MnRh2S4", "space_group": "Fd-3m", "share_of_atoms": 0.333, "formation_energy_eV_per_atom": -0.772, "structure_is_by_analogy": true}, {"formula": "MnS", "space_group": "F-43m", "share_of_atoms": 0.191, "formation_energy_eV_per_atom": -1.12, "structure_is_from": "the Materials Project"}], "energy_above_that_mixture_meV_per_atom": 58}, "structure": {"cell": {"a": 12.959, "b": 3.466, "c": 5.922, "beta": 115}, "sites": [["Mn", "2a", 0, 0, 0], ["Rh", "2a", 0.2566, 0, 0.2907], ["Ti", "2a", 0.7417, 0, 0.6902], ["S", "2a", 0.1157, 0, 0.4576], ["S", "2a", 0.3565, 0, 0.0141], ["S", "2a", 0.6401, 0, 0.9884], ["S", "2a", 0.8785, 0, 0.5364]], "relaxed_in": "r²SCAN", "before_relaxation": {"source": "a calculated one from the Open Quantum Materials Database", "space_group": "Cm", "cell": {"a": 12.762, "b": 3.443, "c": 5.92, "beta": 115.63}, "sites": [["Mn", "2a", 0, 0, 0], ["Rh", "2a", 0.258, 0, 0.2947], ["Ti", "2a", 0.742, 0, 0.6869], ["S", "2a", 0.1116, 0, 0.4508], ["S", "2a", 0.3581, 0, 0.016], ["S", "2a", 0.6374, 0, 0.9834], ["S", "2a", 0.8854, 0, 0.5446]]}}, "notes_on_the_results": {"notes": ["Through its 6 S, Mn shares faces with 1 Rh and 1 Ti, edges with 2 Mn, and corners with 6 Rh and 6 Ti. Through its 6 S, Rh shares a face with 1 Mn, edges with 2 Rh and 4 Ti, and corners with 6 Mn. Through its 6 S, Ti shares a face with 1 Mn, edges with 4 Rh and 2 Ti, and corners with 6 Mn.", "The formation energy is relative to antiferromagnetic δ-Mn (lower in r²SCAN than its usual form), fcc Rh, ω-Ti (lower in r²SCAN than its usual form) and orthorhombic S₈.", "The MnS in the mixture lies 45 meV per atom below its usual form, which is in space group Fm-3m (COD 9008675).", "Its electrons could fill whole bands, but these overlap the next by at least 0.75 eV."]}, "run_times": {"relaxation_and_ground_state": ["The learned potential PET-OMat, first guess at the structure, which DFT may not use (7 atoms): 11 s on 4 vCPUs (AMD EPYC).", "r²SCAN single point (7 atoms, 80 k-points, spin-polarised): 11 s on 4 vCPUs (AMD EPYC).", "r²SCAN single point, 17 runs (spin-polarised): from 10 s (7 atoms, 384 k-points, light settings) to 95 s (28 atoms, 140 k-points, light settings) on 16 vCPUs (AMD EPYC), summing to 8.3 min.", "r²SCAN relaxation, 3 runs (spin-polarised): from 26 s (7 atoms, 384 k-points, 8 steps) to 2.6 min (28 atoms, 90 k-points, 7 steps) on 16 vCPUs (AMD EPYC), summing to 3.7 min.", "r²SCAN single point with band energies, 3 runs (7 atoms, 784 k-points, spin-polarised): from 20 s (bands at 34 k-points) to 38 s (bands at 483 k-points) on 16 vCPUs (AMD EPYC), summing to 78 s.", "Together these used 3.6 vCPU-hours."]}}